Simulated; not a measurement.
{"formula": "VS4", "space_group": "C2/c", "property": "band gap", "method": {"name": "HSE06, without phonons or spin–orbit coupling", "program": "dft", "known_error": "In our tests on 44 magnetic insulators of 3d metals, HSE06 missed the measured gap, mostly an edge of absorption, by 0.7 eV on average, and was usually too wide."}, "notes": ["Whether the gap is direct is judged in the zone of the magnetic cell, which is twice as large as the crystal's primitive cell and folds its bands.", "HSE06 can open a false gap in a magnetic chalcogenide, pnictide or intermetallic compound of V, Cr, Fe, Co or Ni that is really a metal, or make a real gap far too wide: in one of our tests three times the measured one.", "The remaining notes are on the crystal's structure and ground state.", "r²SCAN+rVV10 can choose the wrong magnetic order, or give one to a crystal that really has none."], "structure": {"cell": {"a": 12.808, "b": 10.344, "c": 6.792, "beta": 110.87}, "sites": [["V", "8f", 0.1259, 0.2486, 0.3759], ["S", "8f", 0.0168, 0.3464, 0.0278], ["S", "8f", 0.0317, 0.1509, 0.0422], ["S", "8f", 0.2225, 0.2021, 0.7443], ["S", "8f", 0.247, 0.0687, 0.5467]], "relaxed_in": "r²SCAN+rVV10", "starting_structure": "a measured one from the Crystallography Open Database"}, "values": {"band_gap_eV": 2.47, "gap_type": "indirect", "least_direct_gap_eV": 2.63}, "measured": ["Measured: band gap 1.0 eV (approximate)."], "ground_state": {"method": "r²SCAN+rVV10", "program": "dft", "energy_above_hull_meV_per_atom": 0, "band_gap_eV": 1.37, "magnetic_order": "antiferromagnetic"}, "run_times": {"this_property": ["HSE06 single point with band energies (40 atoms, 12 k-points, bands at 3 k-points, spin-polarised): 13 min on 32 vCPUs (AMD EPYC)."]}}